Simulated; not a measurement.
{"formula": "Tl2CeScSe4", "space_group": "P2/m", "property": "relaxed structure and formation energy", "method": {"name": "r²SCAN+rVV10", "program": "dft"}, "notes": ["A learned potential took the relaxation's first steps, and DFT finished it. No distortion of lower symmetry was looked for, except any that an order of spins or orbitals brings, so the crystal may be unstable against one.", "The hull is built from a list of measured and predicted phases of these elements, in the same method. Most of those were relaxed by a learned potential and then loosely by DFT, which in a few left the potential's cell as it was.", "In our tests the cohesive energies of 22 transition metals missed by 0.4 eV per atom on average, and a compound carries its elements' errors in proportion.", "Without spin–orbit coupling, which lowers free atoms of Tl, Pb, Bi and Po, the cohesive energy is too high.", "A label such as Tl1 counts that element's sites, in the structure's order.", "Our list of phases has no other structure of this formula, so none was compared.", "r²SCAN leaves the 4f electron of trivalent Ce at the Fermi level, which can make an insulator a metal. A partly filled 4f shell has several states in r²SCAN, and a calculation can end in one that is up to 0.1 eV per atom above the lowest.", "Beside the open 4f shell of trivalent Ce, Eu or Yb, the gap in r²SCAN+rVV10 usually opens at the 4f levels, and was 4 to 8 times too narrow in our tests on five oxides.", "r²SCAN+rVV10 can choose the wrong magnetic order, or give one to a crystal that really has none.", "The moment on Ce is the spin alone, without the orbital moment, which opposes the spin and is usually larger."], "caution": "Some of these results are doubtful; see the notes after them.", "values": {"formation_energy_eV_per_atom": -1.49, "energy_above_hull_meV_per_atom": 27, "cohesive_energy_eV_per_atom": 4.5, "band_gap_eV": 0.59, "gap_is_direct": true, "least_direct_gap_eV": 0.59, "density_g_per_cm3": 6.67, "volume_Å3_per_atom": 28.33, "magnetic_order": "ferromagnetic", "kind_of_order_is_decided_in_this_method": false, "net_moment_μB_per_formula_unit": 1.0, "dimensions_of_bonding": 3, "is_polar": false, "nearest_neighbours_Å": {"Sc–Se": 2.75, "Ce–Se": 2.94, "Tl–Se": 3.21}, "neighbours": {"Tl1": "6 Se at 3.37 Å [TlSe₆ octahedron, angles 76 to 104°]", "Tl2": "6 Se (2 at 3.21 and 4 at 3.22 Å) [TlSe₆ octahedron, angles 75 to 105°]", "Ce": "6 Se at 2.94 Å [CeSe₆ octahedron, angles 84 to 96°]", "Sc": "6 Se (2 at 2.75 and 4 at 2.78 Å) [ScSe₆ octahedron, angles 84 to 96°]", "Se1": "1 Sc at 2.75 Å, 2 Ce at 2.94 Å and 3 Tl (2 at 3.22 and 1 at 3.37 Å)", "Se2": "2 Sc at 2.78 Å, 1 Ce at 2.94 Å and 3 Tl (1 at 3.21 and 2 at 3.37 Å)"}, "lowest_mixture_of_other_formulas": [{"formula": "TlCeSe2", "space_group": "R-3m", "share_of_atoms": 0.5, "formation_energy_eV_per_atom": -1.577, "structure_is_by_analogy": true}, {"formula": "TlScSe2", "space_group": "R-3m", "share_of_atoms": 0.5, "formation_energy_eV_per_atom": -1.457, "structure_is_from": "the Materials Project"}], "energy_above_that_mixture_meV_per_atom": 27}, "structure": {"cell": {"a": 7.178, "b": 4.129, "c": 8, "beta": 107.09}, "sites": [["Tl", "1a", 0, 0, 0], ["Tl", "1e", 0.5, 0.5, 0], ["Ce", "1f", 0, 0.5, 0.5], ["Sc", "1g", 0.5, 0, 0.5], ["Se", "2m", 0.2568, 0, 0.7083], ["Se", "2n", 0.2855, 0.5, 0.3005]], "relaxed_in": "r²SCAN+rVV10", "before_relaxation": {"source": "a calculated one from the Alexandria database", "space_group": "P2/m", "cell": {"a": 7.208, "b": 4.162, "c": 8.096, "beta": 106.95}, "sites": [["Tl", "1a", 0, 0, 0], ["Tl", "1e", 0.5, 0.5, 0], ["Ce", "1f", 0, 0.5, 0.5], ["Sc", "1g", 0.5, 0, 0.5], ["Se", "2m", 0.2529, 0, 0.7054], ["Se", "2n", 0.285, 0.5, 0.3033]]}}, "notes_on_the_results": {"notes": ["Another state ties with parallel spins, which are shown by convention.", "Through its 6 Se, Tl1 shares edges with 6 Tl, 4 Ce and 2 Sc, and corners with 6 Sc. Through its 6 Se, Tl2 shares edges with 6 Tl, 2 Ce and 4 Sc, and corners with 6 Ce. Through its 6 Se, Ce shares edges with 6 Tl, 2 Ce and 4 Sc, and corners with 6 Tl. Through its 6 Se, Sc shares edges with 6 Tl, 4 Ce and 2 Sc, and corners with 6 Tl.", "The formation energy is relative to hcp Tl, fcc Ce, hcp Sc (ferromagnetic in r²SCAN+rVV10, unlike the real metal; the moments lower that metal by about 40 meV per Sc atom) and trigonal Se.", "The magnetic order is undecided, since the lowest states are too close to rank with confidence.", "The magnetic order is in doubt, since the runs that ranked the orders may have filled the orbitals differently.", "The band gap is direct, at the zone-boundary point k = (0.5, 0.5, 0). Both edges of the gap belong to the majority spin. The calculation leaves out spin–orbit coupling, which may narrow or close its gap. In our tests on 202 insulators with thallium, it took 0.15 eV off the gap in the median, and up to 1.0. Here k is in the reciprocal axes of the conventional cell.", "Its bands and formation energy have no values with spin–orbit coupling, since the further runs for that didn't find the crystal's gap again, even without the coupling. In r²SCAN+rVV10 their gaps are none with it and 0.11 eV without it, on their own k-mesh."], "on_the_method": {"known_error": "On compounds with a large volume per atom in our tests, it missed measured formation enthalpies by 0.06 eV per atom and volumes by 1.7% on average. Its competing phases and elements may have used any of our builds. Put on one zero, their energies agreed within 0.13 meV per atom in nine of ten, but about one magnetic run in fifty ended in another state."}}, "run_times": {"relaxation_and_ground_state": ["The learned potential PET-MAD, first guess at the structure, which DFT may not use (8 atoms): 12 s on 4 vCPUs (AMD EPYC).", "r²SCAN+rVV10 single point, 5 runs (8 atoms, spin-polarised): from 80 s (48 k-points, light settings) to 3.5 min (54 k-points, light settings) on 4 vCPUs (Intel Xeon), summing to 10 min.", "r²SCAN+rVV10 single point, 9 runs (spin-polarised): from 28 s to 2.7 min (both of those: 16 atoms, 24 k-points, light settings) on 16 vCPUs, summing to 12 min.", "r²SCAN+rVV10 relaxation, 5 runs (spin-polarised): from 71 s to 8.4 min (both of those: 16 atoms, 48 k-points, 4 steps) on 16 vCPUs, summing to 17 min.", "r²SCAN+rVV10 relaxation (16 atoms, 84 k-points, spin-polarised, 2 steps): 4.2 min on 32 vCPUs (Intel Xeon).", "r²SCAN+rVV10 single point (8 atoms, 48 k-points, light settings): 7 s on 4 vCPUs (Intel Xeon).", "r²SCAN+rVV10 single point with band energies, 3 runs (8 atoms, 168 k-points, spin-polarised): from 2.2 min to 3.7 min (both of those: bands at 183 k-points) on 16 vCPUs (Intel Xeon), summing to 8.1 min.", "r²SCAN+rVV10 single point with band energies (8 atoms, 48 k-points, bands at 14 k-points, spin-polarised): 2.7 min on 4 vCPUs (Intel Xeon).", "r²SCAN+rVV10+SOC single point with band energies (8 atoms, 48 k-points, bands at 14 k-points): 4.7 min on 16 vCPUs (Intel Xeon).", "Together these used 14 vCPU-hours."]}}